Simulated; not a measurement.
{"formula": "CsScBr4", "space_group": "C2/c", "property": "spin–orbit splittings at the band edges", "method": {"name": "r²SCAN with spin–orbit coupling", "program": "dft", "known_error": "In our tests on 11 semiconductors with no atom heavier than tellurium, r²SCAN's split-off energies were typically 5% under the measured ones (in Carrier and Wei, arXiv:cond-mat/0403409), while its gaps are usually too narrow, and its spin splittings have had only one test against measurement (Sakano et al., arXiv:1205.3005)."}, "notes": ["The bands, and so the gap, were made self-consistent with spin–orbit coupling, with no atom moved.", "The crystal has an inversion, which with time reversal keeps every level twofold, so no band's spins are split.", "Coordinates of k are in the reciprocal axes of the conventional cell.", "The remaining notes are on the crystal's structure and ground state.", "The gap of a halide in r²SCAN+rVV10 is typically 25 to 35% too narrow, by our tests."], "caution": "The crystal's structure or ground state is in some doubt; see the notes after the results.", "structure": {"cell": {"a": 10.13, "b": 14.599, "c": 6.708, "beta": 118.76}, "sites": [["Cs", "4e", 0, 0.1282, 0.25], ["Sc", "4e", 0, 0.5807, 0.25], ["Br", "8f", 0.1579, 0.2972, 0.6958], ["Br", "8f", 0.1769, 0.4471, 0.1962]], "relaxed_in": "r²SCAN+rVV10", "starting_structure": "a calculated one from the Alexandria database"}, "values": {"r²SCAN_gap_without_the_coupling_eV": 3.32, "r²SCAN_gap_with_the_coupling_eV": 3.26, "valence_top_at": "Γ", "conduction_bottom_at": "near k = (0.67, 0, −0.5)", "valence_spin_splitting_meV": 0, "valence_spin_splitting_coefficient_α_eV_Å": 0, "conduction_spin_splitting_meV": 0, "conduction_spin_splitting_coefficient_α_eV_Å": 0}, "ground_state": {"method": "r²SCAN+rVV10", "program": "dft", "energy_above_hull_meV_per_atom": 73, "magnetic_order": "none"}, "notes_on_the_results": {"notes": ["Without the coupling, neither edge is a threefold level that lies clear of the other bands, so no split-off energy is given.", "The remaining notes are on the crystal's structure and ground state.", "The crystal's relaxation moved far from the starting structure."]}, "run_times": {"this_property": ["r²SCAN single point, 2 runs (12 atoms): 9 s (24 k-points) and 19 s (90 k-points) on 4 vCPUs (Intel Xeon).", "r²SCAN single point with band energies, 2 runs (12 atoms, 24 k-points): 6 s (bands at 50 k-points) and 13 s (bands at 74 k-points) on 16 vCPUs.", "r²SCAN single point with band energies (12 atoms, 24 k-points, bands at 30 k-points): 16 s on 4 vCPUs (Intel Xeon).", "r²SCAN+SOC single point with band energies (12 atoms, 24 k-points, with a search for the band edges over many further k-points): 34 s on 16 vCPUs (Intel Xeon).", "Together these used 17 vCPU-minutes."]}}